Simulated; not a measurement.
{"formula": "CoGa", "space_group": "Pm-3m", "property": "dilute substitutional solute", "of": {"solute": "As"}, "method": {"name": "r²SCAN supercell, relaxed in a fixed cell and corrected for its strain", "program": "dft", "known_error": "In pure non-magnetic metals, plain r²SCAN missed 22 measured heats of solution by 0.13 eV on average and up to 0.5, 32 changes of volume by 0.6 Å³ and up to 3.8, with transition metals' the worst, and 18 bindings with a vacancy by 0.07 eV and up to 0.2, and all three heats at saturation were 0.3 to 0.7 eV too high; no compound was checked; no magnet was checked in this functional."}, "notes": ["One atom of As took the place of one of Ga or Co in an antiferromagnetic supercell of 64 atoms that repeats every 9.9 Å, and the atoms were relaxed in the fixed cell. Each of two unlike sites was calculated.", "The remaining notes are on the crystal's structure and ground state.", "r²SCAN can give a metal moments that are too large, or that the real one lacks, and can choose the wrong order."], "caution": "Some of these results are doubtful; see the notes after them.", "values": {"replaces": "Ga", "heat_of_solution_from_its_element_eV": 0.45, "chemical_potential_of_the_replaced_atom_for_that_heat_from_its_element_eV": -0.38, "heat_of_solution_at_saturation_eV": 0.98, "change_of_volume_Å3_per_solute_atom": 1.8}, "structure": {"cell": {"a": 2.856}, "sites": [["Co", "1a", 0, 0, 0], ["Ga", "1b", 0.5, 0.5, 0.5]], "relaxed_in": "r²SCAN", "starting_structure": "a measured one from the Crystallography Open Database"}, "ground_state": {"method": "r²SCAN", "program": "dft", "energy_above_hull_meV_per_atom": 0, "magnetic_order": "antiferromagnetic"}, "notes_on_the_results": {"notes": ["Its heat of solution on Ga is 0.45 eV, counted from black As (space group Cmce, not its usual form). That is for the growth of the host that favours the solute most, with a chemical potential, counted from the element at 0 K, of −0.38 eV for Ga, in equilibrium with elemental Co. The heat would be 2.99 eV on Co, in the growth that favours each. So those differences needn't be site preferences. The As prefers the site of Ga to that of Co by 2.68 eV where the host is grown poorest in Ga, and the site of Ga to that of Co by 2.40 eV where it is poorest in Co. At saturation the heat on Ga is 0.98 eV, with chemical potentials, counted from the elements at 0 K, of −0.53 eV for As and −0.38 eV for Ga, in equilibrium with elemental Co and solid GaAs from the Materials Project. The higher the heat at saturation, the less dissolves.", "With the As on Ga, relaxing moves the nearest atoms: 8 Co by 0.07 Å inwards; 6 Ga by 0.07 Å outwards. The As stays on the site, and as nearest neighbours has 8 Co at 2.40 Å and 6 Ga at 2.87 to 2.95 Å. By the cell's stress and the host's bulk modulus, each atom of As would swell the crystal by 1.8 Å³, or 16% of a mean atom's volume. The As has next to no moment.", "With the As on Co, a check fails. It changes the moments of atoms over 5.6 Å away by up to 0.4 μB, so the supercell has left the crystal's magnetic state. That bears only on a much dearer site's figure.", "No site between the atoms was calculated. Each cell was relaxed again after the As had been pushed 0.3 Å off its place, so that no symmetry could hold it. That gained no more than 0.02 eV. A lower form may still have been missed. Zero-point motion and the entropy of vibrations are left out.", "The remaining notes are on the crystal's structure and ground state.", "In its magnetic order, a distortion strains the crystal by up to 1.9%, which is averaged out in the structure that is given."]}, "run_times": {"this_property": ["Choice of a supercell: 3 s on 16 vCPUs (Intel Xeon).", "r²SCAN single point (4 atoms, 3,072 k-points, spin-polarised): 13 s on 4 vCPUs (AMD EPYC).", "r²SCAN single point, 2 runs (4 atoms, 3,072 k-points, spin-polarised): 9 to 15 s each on 4 vCPUs (AMD EPYC).", "r²SCAN single point, 2 runs (64 atoms, 192 k-points, spin-polarised): 3.6 min each on 16 vCPUs (AMD EPYC).", "r²SCAN relaxation in a fixed cell, 6 runs (64 atoms, 3×3×3 k-mesh, spin-polarised): from 32 s (4 steps) to 4.5 min (5 steps) on 16 vCPUs (AMD EPYC), summing to 14 min.", "Together these used 5.7 vCPU-hours.", "Its runs, timed or not, include those on the perfect crystal, but not any shared ones behind its elements' energies and its competing phases."]}}